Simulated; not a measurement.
{"formula": "RbAuF6", "space_group": "R-3", "property": "dielectric response", "method": {"name": "r²SCAN perturbation theory, at 0 K", "program": "dft", "known_error": "In our tests against measurements, in r²SCAN, electronic permittivities under 5, in transition metals' compounds, were typically 10% off (4 crystals), and static ones under 20 were 4% off (85, mostly measured at room temperature)."}, "notes": ["The indices and the reflectance, at normal incidence, hold well below the gap and above the vibrations, and the polarisability is by Clausius and Mossotti's relation. A single permittivity is a mean over directions, and the single index and the reflectance follow from the mean electronic permittivity. The principal indices are listed lowest first, and the birefringence is their spread.", "Tensors have x along a and y in the plane of a and b, and a Born tensor is that of the atom at its site's listed position, with a row for each direction of the field.", "The listed frequencies are harmonic, at Γ and transverse, with each degenerate set given once. Stability away from Γ wasn't calculated.", "The values leave out spin–orbit coupling.", "The remaining notes are on the crystal's structure and ground state.", "In our tests on compounds of Rh, Ir, Pd, Pt or Au with oxygen or a halogen, the gap in r²SCAN was typically 30 to 50% narrower than HSE06's, which may itself be too wide."], "structure": {"cell": {"a": 7.623, "c": 7.556}, "sites": [["Rb", "3a", 0, 0, 0], ["Au", "3b", 0, 0, 0.5], ["F", "18f", 0.0558, 0.2234, 0.6505]], "relaxed_in": "r²SCAN", "starting_structure": "a calculated one from the Materials Cloud three-dimensional crystals database, as copied in the data set Massive Atomic Diversity"}, "values": {"static_permittivity": 4.52, "electronic_permittivity": 2.45, "ionic_permittivity": 2.07, "refractive_index": 1.57, "principal_refractive_indices": [1.556, 1.556, 1.585], "birefringence": 0.03, "reflectance_below_the_gap": 0.049, "electronic_polarisability_Å3_per_formula_unit": 9.87, "static_permittivity_tensor": [[4.55, 0, 0], [0, 4.55, 0], [0, 0, 4.47]], "electronic_permittivity_tensor": [[2.42, 0, 0], [0, 2.42, 0], [0, 0, 2.51]], "born_charges_e": [{"site": "Rb", "mean": 1.35, "tensor": [[1.32, -0.08, 0], [0.08, 1.32, 0], [0, 0, 1.4]]}, {"site": "Au", "mean": 2.9, "tensor": [[2.79, 0.11, 0], [-0.11, 2.79, 0], [0, 0, 3.11]]}, {"site": "F", "mean": -0.71, "tensor": [[-0.36, 0.16, 0.14], [0.17, -1.01, -0.48], [0.11, -0.49, -0.75]]}], "infrared_active_frequencies_cm-1": [74, 88, 232, 243, 266, 285, 623, 623], "permittivity_that_each_adds": [1.2, 0.53, 0.0, 0.0, 0.04, 0.03, 0.17, 0.09], "other_optical_frequencies_cm-1": [83, 91, 208, 219, 591, 597], "highest_polar_longitudinal_frequency_cm-1": 658}, "ground_state": {"method": "r²SCAN", "program": "dft", "energy_above_hull_meV_per_atom": 0, "magnetic_order": "none"}, "notes_on_the_results": {"notes": ["Of the 2.07 that the ions add to the mean permittivity, 1.20 comes from the vibration at 74 cm⁻¹ (kinetic energy 78% Rb and 14% Au), 0.53 from that at 88 cm⁻¹ (78% Rb and 14% Au) and 0.17 from that at 623 cm⁻¹ (82% F and 18% Au). The polar vibrations' mean frequency, weighted by what each adds and taken over inverse squares, is 84 cm⁻¹.", "The lowest optical vibration's kinetic energy is 78% Rb and 14% Au, and the highest one's 81% F and 19% Au.", "The structure's symmetry forbids piezoelectricity."]}, "run_times": {"this_property": ["r²SCAN DFPT Γ-point phonons, permittivity and Born charges with their ground state (8 atoms, 128 k-points, further k-points of its own for the field's response): 17 s on 16 vCPUs (AMD EPYC)."]}}